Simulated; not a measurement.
{"formula": "ZnNiF6", "space_group": "R-3", "property": "infrared spectrum", "method": {"name": "r²SCAN+U (U = 2.4 eV on Ni), from the harmonic vibrations at Γ and the Born charges", "program": "dft", "known_error": "In our tests of r²SCAN on 200 measured infrared and Raman lines of 41 crystals, half of the frequencies were within 1.6% and nine in ten within 7%, soft ones worst, but no intensity was compared with a measurement."}, "notes": ["By symmetry, the optical modes are 3Ag + 3Eg, seen in Raman spectra alone; and 4Au + 4Eu, seen in infrared spectra alone.", "Only a few kinds of bond are examined in naming a mode's motion, so it may also stretch others.", "The lines are at their harmonic, transverse frequencies. Stability away from Γ wasn't calculated. Intensities are areas, averaged over directions and for a mole of the formula as it's written. A relative one has the largest as 100, and is null where symmetry forbids the line. Brackets give the direction of the field that is absorbed. Only the main shares of the kinetic energy are given.", "The remaining notes are on the crystal's structure and ground state.", "In a compound of low-spin Fe, Co or Ni without moments, the gap in r²SCAN+U can be too wide as well as too narrow."], "structure": {"cell": {"a": 4.839, "c": 13.084}, "sites": [["Zn", "3a", 0, 0, 0], ["Ni", "3b", 0, 0, 0.5], ["F", "18f", 0.0175, 0.3087, 0.5788]], "relaxed_in": "r²SCAN+U (U = 2.4 eV on Ni)", "starting_structure": "a calculated one from the Materials Project"}, "values": {"infrared_active_lines": 8, "strongest_line_cm-1": 624, "its_intensity_km_per_mol": 967, "total_intensity_km_per_mol": 1992, "highest_polar_longitudinal_frequency_cm-1": 685, "lines": [{"frequency_cm-1": 148, "symmetry": "Eg", "relative_intensity": null, "raman_active": true, "kinetic_energy": "F 100%", "motion": "turns NiF₆ groups"}, {"frequency_cm-1": 181, "symmetry": "Au (∥ c)", "relative_intensity": 15, "raman_active": false, "kinetic_energy": "Zn 56%, F 41%"}, {"frequency_cm-1": 188, "symmetry": "Eu (⊥ c)", "relative_intensity": 21, "raman_active": false, "kinetic_energy": "Zn 54%, F 40%"}, {"frequency_cm-1": 216, "symmetry": "Ag", "relative_intensity": null, "raman_active": true, "kinetic_energy": "F 100%", "motion": "turns NiF₆ groups"}, {"frequency_cm-1": 249, "symmetry": "Eu (⊥ c)", "relative_intensity": 6, "raman_active": false, "kinetic_energy": "F 81%", "motion": "bends NiF₆ groups"}, {"frequency_cm-1": 309, "symmetry": "Ag", "relative_intensity": null, "raman_active": true, "kinetic_energy": "F 100%", "motion": "bends NiF₆ groups"}, {"frequency_cm-1": 313, "symmetry": "Au (∥ c)", "relative_intensity": 1, "raman_active": false, "kinetic_energy": "F 90%", "motion": "bends NiF₆ groups"}, {"frequency_cm-1": 323, "symmetry": "Eg", "relative_intensity": null, "raman_active": true, "kinetic_energy": "F 100%", "motion": "bends NiF₆ groups"}, {"frequency_cm-1": 361, "symmetry": "Au (∥ c)", "relative_intensity": 3, "raman_active": false, "kinetic_energy": "F 64%, Ni 24%", "motion": "bends NiF₆ groups"}, {"frequency_cm-1": 395, "symmetry": "Eu (⊥ c)", "relative_intensity": 5, "raman_active": false, "kinetic_energy": "F 71%, Ni 23%", "motion": "bends NiF₆ groups"}, {"frequency_cm-1": 522, "symmetry": "Eg", "relative_intensity": null, "raman_active": true, "kinetic_energy": "F 100%", "motion": "stretches Ni–F antisymmetrically"}, {"frequency_cm-1": 593, "symmetry": "Ag", "relative_intensity": null, "raman_active": true, "kinetic_energy": "F 100%", "motion": "stretches Ni–F symmetrically"}, {"frequency_cm-1": 624, "symmetry": "Eu (⊥ c)", "relative_intensity": 100, "raman_active": false, "kinetic_energy": "F 60%, Ni 40%", "motion": "stretches Ni–F antisymmetrically"}, {"frequency_cm-1": 627, "symmetry": "Au (∥ c)", "relative_intensity": 55, "raman_active": false, "kinetic_energy": "F 57%, Ni 43%", "motion": "stretches Ni–F antisymmetrically"}]}, "ground_state": {"method": "r²SCAN+U", "program": "dft", "energy_above_hull_meV_per_atom": 0, "magnetic_order": "none"}, "notes_on_the_results": {"notes": ["The Born charges, as means over directions and each element's atoms, are 2.78 for Zn, 2.68 for Ni and −0.91 for F. A line's dipole needn't follow from the mean Born charges, since their principal values run from −1.94 to −0.35 for F."]}, "run_times": {"this_property": ["r²SCAN+U DFPT Γ-point phonons, permittivity and Born charges with their ground state (8 atoms, 196 k-points, further k-points of its own for the field's response): 22 s on 16 vCPUs (AMD EPYC)."]}}